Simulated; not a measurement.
{"formula": "HfZr2Ni2Pd2P4", "space_group": "Pm", "property": "relaxed structure and formation energy", "method": {"name": "r²SCAN", "program": "dft", "known_error": "On compounds other than oxides and halides in our tests, it missed measured formation enthalpies by 0.06 eV per atom and volumes by 1.6% on average. Its competing phases and elements may have used any of our builds. Put on one zero, their energies agreed within 0.13 meV per atom in nine of ten, but about one magnetic run in fifty ended in another state."}, "notes": ["A learned potential took the relaxation's first steps, and DFT finished it. No distortion of lower symmetry was looked for, except any that an order of spins or orbitals brings, so the crystal may be unstable against one.", "The values with spin–orbit coupling rest on a further run, with no atom moved. All the others leave it out.", "The hull is built from a list of measured and predicted phases of these elements, in the same method. Most of those were relaxed by a learned potential and then loosely by DFT, which in a few left the potential's cell as it was.", "In our tests the cohesive energies of 22 transition metals missed by 0.4 eV per atom on average, and a compound carries its elements' errors in proportion.", "The states at the Fermi level are averaged over about 0.1 eV.", "A label such as Zr1 counts that element's sites, in the structure's order.", "Our list of phases has no other structure of this formula, so none was compared."], "structure": {"cell": {"a": 6.454, "b": 3.752, "c": 7.142, "beta": 91.36}, "sites": [["Hf", "1a", 0, 0, 0], ["Zr", "1b", 0.0543, 0.5, 0.6226], ["Zr", "1b", 0.5486, 0.5, 0.4687], ["Ni", "1a", 0.8969, 0, 0.3653], ["Ni", "1b", 0.159, 0.5, 0.2509], ["Pd", "1a", 0.3736, 0, 0.752], ["Pd", "1b", 0.671, 0.5, 0.881], ["P", "1a", 0.2582, 0, 0.4099], ["P", "1a", 0.7681, 0, 0.6694], ["P", "1b", 0.2779, 0.5, 0.9526], ["P", "1b", 0.7966, 0.5, 0.1997]], "relaxed_in": "r²SCAN", "before_relaxation": {"source": "a calculated one from the Open Quantum Materials Database", "space_group": "Pm", "cell": {"a": 6.454, "b": 3.763, "c": 7.198, "beta": 91.12}, "sites": [["Hf", "1a", 0, 0, 0], ["Zr", "1b", 0.056, 0.5, 0.6245], ["Zr", "1b", 0.5512, 0.5, 0.4729], ["Ni", "1a", 0.8968, 0, 0.3659], ["Ni", "1b", 0.161, 0.5, 0.2506], ["Pd", "1a", 0.3757, 0, 0.7555], ["Pd", "1b", 0.6727, 0.5, 0.8836], ["P", "1a", 0.2604, 0, 0.4124], ["P", "1a", 0.7691, 0, 0.6712], ["P", "1b", 0.2795, 0.5, 0.9531], ["P", "1b", 0.7961, 0.5, 0.2007]]}}, "values": {"formation_energy_eV_per_atom": -1.062, "energy_above_hull_meV_per_atom": 52, "cohesive_energy_eV_per_atom": 5.5, "band_gap_eV": 0.0, "states_at_fermi_level_per_eV_per_atom": 0.18, "unenhanced_sommerfeld_coefficient_mJ_per_K2_per_mol_of_atoms": 0.42, "density_g_per_cm3": 7.83, "volume_Å3_per_atom": 15.71, "magnetic_order": "none", "formation_energy_with_spin_orbit_eV_per_atom": -1.06, "band_gap_with_spin_orbit_eV": 0.0, "states_at_fermi_level_with_spin_orbit_per_eV_per_atom": 0.18, "dimensions_of_bonding": 3, "is_polar": true, "nearest_neighbours_Å": {"Ni–P": 2.28, "Pd–P": 2.4, "Zr–P": 2.53, "Hf–P": 2.62}, "neighbours": {"Hf": "5 P (2 at 2.62, 2 at 2.71 and 1 at 2.77 Å), 3 Ni (1 at 2.71 and 2 at 2.77 Å), 3 Pd (2 at 2.94 and 1 at 3.03 Å) and 2 Zr at 3.31 Å [1 more P at 3.33 Å]", "Zr1": "5 P (2 at 2.66, 1 at 2.73 and 2 at 2.77 Å), 3 Ni (1 at 2.75 and 2 at 2.80 Å), 3 Pd (2 at 2.92 and 1 at 3.12 Å), 2 Hf at 3.31 Å and 2 Zr at 3.40 and 3.42 Å [1 more P at 3.41 Å]", "Zr2": "5 P (1 at 2.53, 2 at 2.68 and 2 at 2.74 Å), 3 Ni (1 at 2.93 and 2 at 3.03 Å), 3 Pd (2 at 3.00 and 1 at 3.03 Å) and 2 Zr at 3.40 and 3.42 Å", "Ni1": "4 P (2 at 2.30, 1 at 2.34 and 1 at 2.35 Å), 2 Ni at 2.67 Å, 1 Hf at 2.71 Å and 4 Zr (2 at 2.80 and 2 at 3.03 Å) [NiP₄ tetrahedron, angles 104 to 112°]", "Ni2": "4 P (3 at 2.28 and 1 at 2.36 Å), 2 Ni at 2.67 Å, 2 Zr at 2.75 and 2.93 Å and 2 Hf at 2.77 Å [NiP₄ tetrahedron, angles 102 to 112°]", "Pd1": "4 P (2 at 2.45, 1 at 2.54 and 1 at 2.63 Å), 2 Pd at 2.82 Å, 4 Zr (2 at 2.92 and 2 at 3.00 Å) and 1 Hf at 3.03 Å [PdP₄ tetrahedron, angles 93 to 119°]", "Pd2": "4 P (1 at 2.40, 2 at 2.50 and 1 at 2.60 Å), 2 Pd at 2.82 Å, 2 Hf at 2.94 Å and 2 Zr at 3.03 and 3.12 Å [PdP₄ tetrahedron, angles 97 to 119°]", "P1": "3 Ni (2 at 2.28 and 1 at 2.35 Å), 1 Pd at 2.54 Å and 4 Zr (2 at 2.68 and 2 at 2.77 Å)", "P2": "1 Ni at 2.34 Å, 3 Pd (2 at 2.50 and 1 at 2.63 Å), 4 Zr (2 at 2.66 and 2 at 2.74 Å) and 1 Hf at 2.77 Å", "P3": "1 Ni at 2.28 Å, 3 Pd (2 at 2.45 and 1 at 2.60 Å), 2 Hf at 2.62 Å and 1 Zr at 2.73 Å", "P4": "3 Ni (2 at 2.30 and 1 at 2.36 Å), 1 Pd at 2.40 Å, 1 Zr at 2.53 Å and 2 Hf at 2.71 Å"}, "shortest_distances_of_other_pairs_Å": {"Hf–Hf": 3.75}, "lowest_mixture_of_other_formulas": [{"formula": "Zr2NiP2", "space_group": "P6_3/mmc", "share_of_atoms": 0.455, "formation_energy_eV_per_atom": -1.42, "structure_is_from": "the Materials Project"}, {"formula": "Pd3P", "space_group": "Pnma", "share_of_atoms": 0.242, "formation_energy_eV_per_atom": -0.509, "structure_is_from": "the Materials Project"}, {"formula": "Hf2Ni3P3", "space_group": "Pnma", "share_of_atoms": 0.242, "formation_energy_eV_per_atom": -1.064, "structure_is_from": "the Materials Project"}, {"formula": "HfP", "space_group": "P6_3/mmc", "share_of_atoms": 0.061, "formation_energy_eV_per_atom": -1.437, "structure_is_from": "the Materials Project"}], "energy_above_that_mixture_meV_per_atom": 52}, "notes_on_the_results": {"notes": ["Through its 5 P, Hf shares edges with 2 Hf, 2 Zr, 3 Ni and 3 Pd, and corners with 4 Zr, 3 Ni and 5 Pd. Through its 5 P, Zr1 shares edges with 2 Hf, 4 Zr, 3 Ni and 3 Pd, and corners with 4 Zr (Zr–P–Zr 137 to 140°), 3 Ni and 5 Pd. Through its 5 P, Zr2 shares edges with 4 Zr, 3 Ni and 3 Pd, and corners with 4 Hf, 4 Zr (Zr–P–Zr 137 to 140°), 5 Ni and 3 Pd. Through its 4 P, Ni1 shares edges with 1 Hf, 4 Zr and 2 Ni, and corners with 3 Hf, 2 Zr, 2 Ni (Ni–P–Ni 109°) and 6 Pd. Through its 4 P, Ni2 shares edges with 2 Hf, 2 Zr and 2 Ni, and corners with 6 Zr, 2 Ni (Ni–P–Ni 111°) and 6 Pd. Through its 4 P, Pd1 shares edges with 1 Hf, 4 Zr and 2 Pd, and corners with 3 Hf, 2 Zr, 6 Ni and 2 Pd (Pd–P–Pd 100°). Through its 4 P, Pd2 shares edges with 2 Hf, 2 Zr and 2 Pd, and corners with 2 Hf, 6 Zr, 6 Ni and 2 Pd (Pd–P–Pd 97°).", "The formation energy is relative to hcp Hf, ω-Zr (lower in r²SCAN than its usual form), ferromagnetic fcc Ni, fcc Pd (ferromagnetic in r²SCAN, unlike the real metal; the moments lower that metal by about 10 meV per Pd atom) and black P (measured enthalpies usually start from red P or else from white P, which lies higher).", "No lower state came from starting with parallel spins.", "It has no gap, as the valence and conduction bands overlap, by at least 0.38 eV.", "With spin–orbit coupling it has no gap, as the valence and conduction bands overlap by at least 0.34 eV. Without it there is none, as they overlap by at least 0.38 eV. The two overlaps come from different k-points, so a change in them needn't all be the coupling's."]}, "run_times": {"relaxation_and_ground_state": ["The learned potential PET-OMat, first guess at the structure, which DFT may not use (11 atoms): 13 s on 4 vCPUs (AMD EPYC).", "r²SCAN single point, 2 runs (11 atoms): 23 s (192 k-points, light settings) and 29 s (48 k-points, spin-polarised) on 4 vCPUs (AMD EPYC).", "r²SCAN single point, 3 runs (11 atoms): from 12 s (192 k-points, spin-polarised, light settings) to 16 s (512 k-points) on 16 vCPUs (AMD EPYC), summing to 44 s.", "r²SCAN relaxation (11 atoms, 216 k-points, 5 steps): 19 s on 16 vCPUs (AMD EPYC).", "r²SCAN single point with band energies, 3 runs (11 atoms, 252 k-points): from 11 s (bands at 30 k-points) to 42 s (bands at 1,235 k-points) on 16 vCPUs (AMD EPYC), summing to 81 s.", "r²SCAN single point with band energies (11 atoms, 252 k-points, bands at 10 k-points): 37 s on 4 vCPUs (AMD EPYC).", "r²SCAN single point with density of states (11 atoms, 96 k-points, 768-point k-mesh for the density of states): 18 s on 16 vCPUs (AMD EPYC).", "r²SCAN+SOC single point with density of states (11 atoms, 96 k-points, 768-point k-mesh for the density of states): 63 s on 16 vCPUs (AMD EPYC).", "r²SCAN+SOC single point with band energies (11 atoms, 96 k-points, bands at 15 k-points): 22 s on 16 vCPUs (AMD EPYC).", "Together these used 73 vCPU-minutes."]}}